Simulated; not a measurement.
{"formula": "MgO2", "space_group": "Pa-3", "property": "point defect", "of": {"defect": "N on O's site"}, "method": {"name": "HSE06 supercell at one k-point, with the atoms held where r²SCAN left them after a search in PBEsol, and corrected for its size", "program": "VASP 6.6.1, with our DFT code for the band gap and the permittivities, and pydefect 0.10.1 for the correction", "known_error": "Only two deep acceptors' levels were checked, which were 0.06 and 0.13 eV deeper than measured."}, "notes": ["Charges from +1 to −1 were calculated, in a supercell of 96 atoms whose images lie 9.7 Å apart. There, at one mean-value k-point, away from Γ, VASP relaxed nine defect structures with PBEsol, and then, with r²SCAN, the best at each charge that the defect held. A relaxation stops, often at its first step in the second functional, once it is predicted to gain under 4 meV more in the first or 8 meV in the second, and that gain is counted. One that runs out of steps may have up to 50 meV left. The size correction (after Kumagai and Oba) uses a static permittivity of 6.3.", "Only the nearest neighbours are listed, so longer bonds may be left out.", "The remaining notes are on the crystal's structure and ground state.", "The gap in r²SCAN is typically 20 to 30% too narrow, by our tests."], "caution": "Some of these results are doubtful; see the notes after them.", "values": {"host_band_gap_eV": 6.36, "stable_charges": [1, 0, -1], "transition_levels": [{"charges": "+1/0", "above_valence_band_eV": 1.42, "below_conduction_band_eV": 4.93}, {"charges": "0/-1", "above_valence_band_eV": 2.88, "below_conduction_band_eV": 3.48}]}, "structure": {"cell": {"a": 4.834}, "sites": [["Mg", "4a", 0, 0, 0], ["O", "8c", 0.4112, 0.4112, 0.4112]], "relaxed_in": "r²SCAN", "starting_structure": "a calculated one from the Materials Project"}, "ground_state": {"method": "r²SCAN", "program": "our DFT code", "energy_above_hull_meV_per_atom": 121, "magnetic_order": "none"}, "notes_on_the_results": {"notes": ["VASP then ran HSE06 on three of the defect's structures and on the perfect cell, with the atoms held. Those are the states that were stable in r²SCAN or might become so, and the hybrid hasn't tested any other charge. The valence-band top is the perfect cell's highest level, moved by r²SCAN's step from its k-point to the true top, and the gap of 6.4 eV is HSE06's by our DFT code.", "As the Fermi level rises through the gap, the defect's charge goes from +1 to 0, then −1. (+1/0) lies 1.42 eV above the valence-band top and 4.93 eV below the conduction-band bottom. (0/−1) lies 2.88 eV above the valence-band top and 3.48 eV below the conduction-band bottom.", "Counting from the valence-band top, the study from r²SCAN's energies, in the same gap, has (+1/0) at 1.52 eV; (0/−1) at 2.88 eV.", "At a charge of −1, it has 3 O at 1.38 to 1.44 Å, where O had 1 O at 1.49 Å, and lies 0.6 Å off the site, and one O atom has moved 2.0 Å towards the defect's site. At a charge of 0, with one unpaired electron and 63% of the atoms' spin on one N, it has 2 O at 1.33 to 1.36 Å, where O had 1 O at 1.49 Å, and lies 0.5 Å off the site, and one O atom has moved 1.9 Å towards the defect's site. At a charge of +1, it has 2 O at 1.25 to 1.29 Å, where O had 1 O at 1.49 Å, and lies 0.6 Å off the site, and one O atom has moved 2.2 Å towards the defect's site.", "At a charge of +1, HSE06 leaves a force of 2.1 eV/Å, net of any in the perfect cell, on an atom, so that state might gain up to some tenths of an eV by relaxing.", "HSE06 often makes so wide a gap too narrow, by a few tenths of an eV or, in the widest, by over 2 eV, so levels may lie further from one edge or both than is given, and one just inside the true gap may be missed."]}, "run_times": {"this_property": ["Our DFT code, r²SCAN single point (12 atoms, 5×5×5 k-mesh): 5 s on 4 vCPUs (AMD EPYC).", "Our DFT code, HSE06 single point with band energies (12 atoms, 54 k-points, bands at 2 k-points): 20 s on 16 vCPUs (AMD EPYC).", "Our DFT code, r²SCAN single point with band energies (12 atoms, 250 k-points, bands at 4 k-points): 7 s on 4 vCPUs (AMD EPYC).", "Our DFT code, r²SCAN DFPT Γ-point phonons, permittivity and Born charges with their ground state (12 atoms, 5×5×5 k-mesh, further k-points of its own for the field's response): 13 s on 16 vCPUs (AMD EPYC).", "pydefect, finite-size charge corrections, 10 runs: 1 to 3 s each on 4 vCPUs (AMD EPYC), summing to 20 s.", "Its runs, timed or not, include those on the perfect crystal, and the semilocal search for the defect's structures."]}}